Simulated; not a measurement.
{"stack_from_the_bottom_up": "Mo(110) | 4 atomic planes of W(110) | Mo(110)", "subject": "The electrical resistance and the adhesion of a thin crystalline layer between two conductors, as at the floor of a via in a chip's wiring.", "series": ["Conductors on both sides of 4 atomic planes of W(110) (what changes is the conductor, and with it the match of the lattices)", "Films of W(110) between two crystals of Mo(110) (what changes is the film's thickness)", "Liners between two crystals of Mo(110) (what changes is the liner, which is one sheet, a film of about 1 nm, or a few such films)"], "method": {"structure": "Plane-wave PAW r²SCAN in our DFT code, at 0 K, with a smooth cutoff centred on 450 eV and no spin–orbit coupling. The slab has 56 atoms and 28 Å², with vacuum beyond it and a dipole correction. Its crystals share one plane lattice, at which each bulk was relaxed along the normal. Each lead's outer planes keep that bulk's spacing, and the upper ones move as one block. The rest was relaxed with 30 k-points in the plane and 0.2 eV of Gaussian smearing, without spin.", "search": "The learned potentials PET-MAD-XS and PET-MAD proposed forms, in 360 relaxations and short anneals. Those varied each crystal's translation and twin, and the number of each lead's atoms at its face (by whole formula units), which come from or go to its bulk. 2 of 2 independent searches ended within 0.01 J/m² of PET-MAD's lowest. r²SCAN relaxed 1 form, and the lowest that kept both leads' crystals whole is given. The faces, their terminations and orientation, and the repeat were chosen, and not searched. The interfaces were kept sharp, so mixing and reaction weren't tried.", "resistance": "Landauer transmission at zero bias between two semi-infinite perfect crystals, from plane-wave PAW DFT in our DFT code, in r²SCAN, PBEsol and LAK (the meta-GGA of Lebeda, Aschebrock and Kümmel), all on one structure. The junction's potential comes from a slab of 96 atoms, with about 15 Å or more of each crystal, k-points that span 38 Å or more, a Gaussian smearing of 0.1 eV and no search for lower electronic states. Each crystal's potential comes from a bulk run of its own. The plane waves fade out smoothly around 450 eV in r²SCAN, 330 eV in PBEsol and 570 eV in LAK. The conductance per area, G, is averaged over the electrons' energies at 300 K, with the atoms at rest, and is summed over 164 inequivalent k-points in r²SCAN, on a fixed mesh of 18×18. With G₁ and G₂ the perfect crystals' ballistic conductances, the specific resistance is 1/G − (1/G₁ + 1/G₂)/2, a formula that takes the arriving electrons' directions to be randomised. 1 fΩ m² is 10⁻¹⁵ Ω m².", "adhesion": "The work of adhesion parts two materials. A bare lead is left with a perfect, pure face, for which any atoms come from or go to its bulk, and a film stays on its other side. The stack has the same layers from both ends, so only its upper side was parted. Each half keeps the stack's plane lattice, and was shaken and relaxed by r²SCAN, with no search for reconstructions. The energies are single points with 58 k-points and 0.15 eV of smearing, extrapolated to none, each with a search for lower electronic states, which tries other magnetic orders in r²SCAN only. PBEsol and RPBE use r²SCAN's structures, scaled evenly to their own mean volume of the two leads."}, "checks_and_errors": {"resistance": "This method missed its lab check. On sharp joins of 27 pairs of elemental metals, the main method differed from the resistances measured in cold, mostly sputtered multilayers by a factor of 1.8 on average, with 16 too high, and several off by over threefold. A magnet counted by a quarter of the sum of its two spins' resistances. Without the 4 pairs that mix most in those samples the mean factor was 1.6. Where two pairs' measurements differ by over 75%, it ordered them rightly 83% of the time. Through a layer of h-BN it was many orders of magnitude under the one measurement, whose transferred sheet may not have been in clean contact. We found no usable measurement for a conducting liner, a residue or a compound's join. As a second code, SIESTA with TBtrans repeated 88 of our smaller junctions in PBEsol, on the same structures and by the same formula. Of those, 53 had a liner or residue, and 81 were drawn at random. It gave no result on 2 more. It hadn't finished 2 more. Our DFT code's whole resistance differed from SIESTA's by a median 1.9%, and by at most 17%.", "adhesion": "Works of adhesion missed our lab check, on 12 similar pairs, nearly all with Cu. Clean cells at 0 K differed from the measurements, most of which were made hot, by 99% of their size on average (10 too high).", "our_tests_of_these_stacks": "In 12 stacks, longer leads with refined k-points moved the resistance by under 4%, but by 9% through graphene. In eight, denser k-points moved the work by under 1%. Relaxing 4 Å more of each lead moved the work by up to 3%, and the resistance by up to 4% in six joins and by 5, 9 and 21% through three crystalline films. In 11 such stacks drawn at random, a search of twice the effort from another seed found a form over 0.01 J/m² lower once, by 0.08 J/m². The match matters more: Mo(001) | TiN(001) | Mo(001) had about three times the resistance and twice the adhesion with Mo[100] along TiN[110], atom for atom, as with their cube axes aligned, at 8:9 cells.", "limits": "The film has no vacancies or grain boundaries, and its atoms are at rest, so it lacks a real film's own resistivity, and its resistance needn't rise with its thickness. A real liner is often amorphous, off its formula or oxidised. A small repeat has no widely spaced misfit dislocations, and fixes the crystals' orientation and strain."}, "layers_in_r²SCAN": {"lower Mo": {"crystal": "bcc", "surface_cells": 4, "principal_strains_in_the_plane_percent": [0.2, 0.2], "strain_along_the_normal_percent": -0.2}, "W": {"crystal": "bcc", "surface_cells": 4, "principal_strains_in_the_plane_percent": [-0.4, -0.4], "height_from_its_lowest_atom_to_its_highest_A": 6.74, "mean_and_largest_distance_of_an_atom_from_its_crystal's_site_A": [0.0, 0.0], "least_angle_between_its_closest_rows_and_those_of_the_crystal_below_deg": 0}, "upper Mo": {"crystal": "bcc", "surface_cells": 4, "principal_strains_in_the_plane_percent": [0.2, 0.2], "strain_along_the_normal_percent": -0.2, "least_angle_between_its_closest_rows_and_those_of_the_crystal_below_deg": 0}, "atoms_added_to_the_lower_and_the_upper_lead's_perfect_face": [0, 0]}, "resistance": {"by_method": {"r²SCAN": {"specific_resistance_fOhm_m2": 0.382, "conductance_per_fOhm_m2": 0.8075, "perfect_crystal's_ballistic_conductance_per_fOhm_m2": 1.17, "percent_of_channels_reflected": 30.9, "change_in_the_resistance_on_every_other_k_point_percent": -4.1}, "PBEsol": {"specific_resistance_fOhm_m2": 0.306, "conductance_per_fOhm_m2": 0.8738, "perfect_crystal's_ballistic_conductance_per_fOhm_m2": 1.19, "percent_of_channels_reflected": 26.8, "program's_estimate_of_the_k_sum's_error_in_the_conductance_percent": 0.4}, "LAK": {"specific_resistance_fOhm_m2": 0.491, "conductance_per_fOhm_m2": 0.7141, "perfect_crystal's_ballistic_conductance_per_fOhm_m2": 1.1, "percent_of_channels_reflected": 35.0, "change_in_the_resistance_on_every_other_k_point_percent": -1.7}}, "range_across_methods_as_percent_of_their_mean": 47.0, "what_it_adds_to_a_via_of_10_by_10_nm_in_r²SCAN_ohm": 3.82}, "adhesion": {"W | upper Mo": {"work_of_adhesion_J_m2": {"r²SCAN": 6.55, "PBEsol": 6.7, "RPBE": 5.73}, "work_functions_of_the_parted_faces_in_r²SCAN_eV": {"lower half": 4.9, "upper half": 4.52}}}, "with_copper_for_comparison": {"Cu(111) | 4 atomic planes of W(110) | Cu(111)": {"specific_resistance_fOhm_m2": {"r²SCAN": 2.45, "PBEsol": 2.19, "LAK": 2.83}, "work_of_adhesion_J_m2": {"r²SCAN": 3.83, "PBEsol": 4.04, "RPBE": 3.09}}}, "bonds_and_charges_in_r²SCAN": {"lower Mo | W": {"spacing_of_the_two_first_layers_A": 2.24, "their_ranges_of_heights_A": [0.0, 0.0], "pairs_of_the_two_materials": {"Mo-W": {"shortest_A": 2.74, "within_3.48_A": {"per_nm2": 56.8, "mean_A": 2.95}}}, "atoms_at_the_interface": {"lower Mo": {"Mo": {"atoms": 4, "mean_bader_charge_e": 0.05}}, "W": {"W": {"atoms": 4, "mean_bader_charge_e": -0.05}}}}, "W | upper Mo": {"spacing_of_the_two_first_layers_A": 2.24, "their_ranges_of_heights_A": [0.0, 0.0], "pairs_of_the_two_materials": {"W-Mo": {"shortest_A": 2.74, "within_3.48_A": {"per_nm2": 56.8, "mean_A": 2.95}}}, "atoms_at_the_interface": {"W": {"W": {"atoms": 4, "mean_bader_charge_e": -0.05}}, "upper Mo": {"Mo": {"atoms": 4, "mean_bader_charge_e": 0.05}}}}, "the leads' deeper relaxed planes": {"lower Mo": {"Mo": {"atoms": 8, "mean_bader_charge_e": 0.01}}, "upper Mo": {"Mo": {"atoms": 8, "mean_bader_charge_e": 0.01}}}, "net_bader_charge_e_per_nm2": {"lower Mo": 0.7, "W": -1.4, "upper Mo": 0.7}}, "structure": {"about": "The relaxed slab. Its first 8 atoms and its next 8 are perfect crystal, which the lower and the upper lead continue.", "cell_A": [[5.4678, 0.0, 0.0], [-1.8226, 5.1551, 0.0], [0.0, 0.0, 42.0]], "atoms_A": [["Mo", 0.0, 0.0, 8.724], ["Mo", -0.911, 2.578, 8.724], ["Mo", 2.734, 0.0, 8.724], ["Mo", 1.823, 2.578, 8.724], ["Mo", 0.911, 1.289, 6.5], ["Mo", 0.0, 3.866, 6.5], ["Mo", 3.645, 1.289, 6.5], ["Mo", 2.734, 3.866, 6.5], ["Mo", 2.733, 3.867, 33.307], ["Mo", 3.645, 1.289, 33.307], ["Mo", 0.0, 3.867, 33.307], ["Mo", 0.911, 1.289, 33.307], ["Mo", 0.0, 0.0, 35.531], ["Mo", -0.912, 2.578, 35.531], ["Mo", 2.733, 0.0, 35.531], ["Mo", 1.822, 2.578, 35.531], ["Mo", 0.911, 1.289, 15.408], ["Mo", 0.0, 3.866, 15.408], ["Mo", 3.645, 1.289, 15.408], ["Mo", 2.734, 3.866, 15.408], ["Mo", 1.823, 2.578, 13.179], ["Mo", 2.734, 0.0, 13.179], ["Mo", -0.911, 2.578, 13.179], ["Mo", 0.0, 0.0, 13.179], ["Mo", 2.734, 3.866, 10.952], ["Mo", 3.645, 1.289, 10.952], ["Mo", 0.0, 3.866, 10.952], ["Mo", 0.911, 1.289, 10.952], ["W", 1.823, 2.578, 17.646], ["W", 2.734, 0.0, 17.646], ["W", -0.911, 2.578, 17.646], ["W", 0.0, 0.0, 17.646], ["W", 0.911, 1.289, 19.891], ["W", 0.0, 3.866, 19.891], ["W", 3.645, 1.289, 19.891], ["W", 2.734, 3.866, 19.891], ["W", 0.0, 0.0, 22.139], ["W", -0.911, 2.578, 22.139], ["W", 2.734, 0.0, 22.139], ["W", 1.823, 2.577, 22.139], ["W", 2.734, 3.866, 24.385], ["W", 3.645, 1.289, 24.385], ["W", 0.0, 3.866, 24.385], ["W", 0.911, 1.289, 24.385], ["Mo", 0.0, 0.0, 26.622], ["Mo", -0.911, 2.578, 26.622], ["Mo", 2.734, 0.0, 26.622], ["Mo", 1.823, 2.578, 26.622], ["Mo", 0.911, 1.289, 28.852], ["Mo", 0.0, 3.866, 28.852], ["Mo", 3.645, 1.289, 28.852], ["Mo", 2.734, 3.866, 28.852], ["Mo", 1.822, 2.578, 31.078], ["Mo", 2.733, 0.0, 31.078], ["Mo", -0.912, 2.578, 31.078], ["Mo", 0.0, 0.0, 31.078]]}, "run_times": ["r²SCAN relaxation of a bulk crystal, in our DFT code, 2 runs (1 atoms): 4 to 5 s each on 8 vCPUs (AMD EPYC).", "r²SCAN relaxation of the bulk crystals on their common plane lattice, in our DFT code (1 atoms): 38 s on 16 vCPUs (Intel Xeon).", "search for the stack's forms with the learned potentials PET-MAD-XS and PET-MAD, 2 runs (56 atoms): 149 to 171 s each on 16 vCPUs (Intel Xeon).", "r²SCAN relaxation of the stack, in our DFT code (56 atoms): 583 s on 16 vCPUs (Intel Xeon).", "r²SCAN single point, in our DFT code, 3 runs (20 to 56 atoms): 238 to 976 s each on 16 vCPUs (AMD EPYC, AMD EPYC 9755, Intel Xeon).", "r²SCAN relaxation of one of the parted halves, in our DFT code, 2 runs (20 to 36 atoms): 46 to 245 s each on 16 vCPUs (Intel Xeon, Intel Xeon 6975P-C).", "PBEsol relaxation of a bulk crystal, in our DFT code (1 atoms): 6 s on 8 vCPUs (AMD EPYC).", "PBEsol single point, in our DFT code, 3 runs (20 to 56 atoms): 176 to 1,032 s each on 16 vCPUs (Intel Xeon, Intel Xeon 6975P-C).", "RPBE relaxation of a bulk crystal, in our DFT code (1 atoms): 6 s on 8 vCPUs (AMD EPYC).", "RPBE single point, in our DFT code, 3 runs (20 to 56 atoms): 189 to 712 s each on 16 vCPUs (AMD EPYC, AMD EPYC 9755).", "r²SCAN transmission in our DFT code (96 atoms): 477 s on 32 vCPUs (AMD EPYC).", "PBEsol transmission in our DFT code, 2 runs (96 atoms): 35 to 197 s each on one H100.", "LAK transmission in our DFT code (96 atoms): 860 s on 32 vCPUs (Intel Xeon)."]}